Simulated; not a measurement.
{"formula": "PuBr2Cl3", "space_group": "Cm", "property": "refractive index and optical absorption", "method": {"name": "r²SCAN+rVV10 by independent particles, moved to HSE06's gap, without excitons, local fields, phonons or spin–orbit coupling", "program": "dft", "known_error": "We have no test on magnets, and in our tests on 54 other crystals with direct gaps over 1.2 eV, it missed the refractive index measured below the gap by 3% on average."}, "notes": ["Spin–orbit coupling, which is left out, splits a partly filled f shell, and may change the gap and this spectrum markedly.", "The onsets share the error of HSE06's gap. We have no test on such magnets, and in our tests on four magnetic dioxides of actinides HSE06 missed the measured gap by 0.3 eV on average.", "Coordinates of k are in the reciprocal axes of the conventional cell.", "The remaining notes are on the crystal's structure and ground state.", "A partly filled 5f shell has several states in r²SCAN, and a calculation can end in one that is up to 0.1 eV per atom above the lowest, with another gap and another ranking of the magnetic orders. An order of the 5f electrons can distort a crystal far more here than it really does: in our tests it strained a cubic one by 3.5%.", "r²SCAN puts the filled 5f levels of plutonium too high and the empty ones too low, so the real gap may be much wider than r²SCAN's, as it was by 1.5 to 2 eV in our tests of three dioxides.", "r²SCAN+rVV10 can choose the wrong magnetic order, or give one to a crystal that really has none."], "caution": "The crystal's structure or ground state is in some doubt; see the notes after the results.", "structure": {"cell": {"a": 11.719, "b": 5.331, "c": 8.279, "beta": 134.8}, "sites": [["Pu", "2a", 0, 0, 0], ["Br", "2a", 0.0899, 0, 0.7855], ["Br", "2a", 0.3045, 0, 0.3858], ["Cl", "2a", 0.5048, 0, 0.0033], ["Cl", "2a", 0.7167, 0, 0.6307], ["Cl", "2a", 0.9214, 0, 0.2079]], "relaxed_in": "r²SCAN+rVV10", "starting_structure": "a calculated one from the Alexandria database"}, "values": {"refractive_index_at_long_wavelengths": 2.32, "electronic_permittivity": 5.38, "refractive_index_at_589_nm": 2.14, "refractive_index_at_589_nm_by_polarisation": {"at 18° from a": 2.15, "along b": 2.08, "at 27° from c": 2.27}, "birefringence_at_long_wavelengths": 0.502, "birefringence_at_589_nm": 0.19, "abbe_number": null, "onset_of_direct_absorption_at_1_per_μm_eV": 1.45, "onset_above_band_gap_eV": 0.03, "onset_of_direct_absorption_at_10_per_μm_eV": 1.6, "direct_absorption_at_589_nm_per_μm": 17, "efficiency_of_an_ideal_solar_cell_0.5_μm_thick_by_direct_absorption_percent": 31.9}, "ground_state": {"method": "r²SCAN+rVV10", "program": "dft", "energy_above_hull_meV_per_atom": 173, "magnetic_order": "ferromagnetic", "kind_of_order_is_decided_in_this_method": false}, "notes_on_the_results": {"notes": ["Every transition is moved up by 0.71 eV, which makes the least direct gap 1.43 eV, as in HSE06. That is also its band gap, to within 0.02 eV.", "The transition across r²SCAN+rVV10's least direct gap, at the zone-boundary point k = (0.5, 0.5, −0.5), is weak: its Kane energy 2|p|²/m is 0.02 eV, as a mean over polarisations. No transition at that point up to 3.0 eV higher has a mean Kane energy of 1 eV.", "Some polarisation reaches 1 per μm at 1.43 eV, and at 1.57 eV all of them do, a spread of 0.14 eV. The first polarisation lies perpendicular to the ab plane and the last along b, 90° apart.", "Up to 8 eV, the mean ε₂, smoothed by 0.1 eV, has peaks of 4.1 at 1.9 eV, 3.7 at 4.2 eV, 3.7 at 4.7 eV and 2.9 at 6.3 eV.", "Light of 589 nm lies above the direct gap, so the index there is the real part of a complex one, which we haven't tested and which can change fast with the wavelength. The mean index doesn't rise from 656 nm to 486, where it is 2.59 and 1.88, so it has no Abbe number.", "Sunlight (AM1.5G) offers 32.1 mA/cm² above the band gap of 1.42 eV, of which a film 500 nm thick on a mirror, with no reflection at its front, absorbs 30.9. With only the radiative loss of a perfect absorber with that gap, a film's efficiency would be 31.9%.", "In a magnet one shift for all transitions is crude, and those within an ion's own shell, which colour many such crystals, are missing. Local fields would lower the index and the absorption most for light polarised perpendicular to its chains. With Pu, spin–orbit coupling could lower the edge by anything from almost nothing to about 1.2 eV, and no value from this spectrum is corrected for that. If p, d or f levels of Pu form a band edge, spin–orbit coupling mixes them, which can brighten a weak or forbidden transition, though not one that parity forbids, and can shrink the spread between polarisations. r²SCAN+rVV10 misplaces the f levels of Pu, so the transitions from or to them are unreliable.", "The remaining notes are on the crystal's structure and ground state.", "The crystal's relaxation began in space group Imm2 with 6 atoms in the primitive cell, and didn't keep that symmetry.", "The ground state's moments on plutonium are the spins alone, without the orbital moments that spin–orbit coupling brings. The real moments on plutonium, and their order, may be quite different, or they may vanish.", "The magnetic order is undecided, since an order that lay near or below parallel spins in rougher runs has no final run on this structure."]}, "run_times": {"this_property": ["HSE06 single point with band energies (6 atoms, 45 k-points, bands at 8 k-points, spin-polarised): 3.4 min on 16 vCPUs (Intel Xeon).", "PBEsol+U single point, 6 runs (6 atoms, 18 k-points, spin-polarised): 8 to 16 s each on 4 vCPUs (Intel Xeon), summing to 68 s.", "PBEsol+U search for the lowest filling of the orbitals (6 atoms, 18 k-points, spin-polarised, light settings): 30 s on 4 vCPUs (Intel Xeon).", "HSE06 single point (6 atoms, 45 k-points, spin-polarised): 2.2 min on 16 vCPUs (Intel Xeon).", "r²SCAN+rVV10 single point with independent-particle optics, 2 runs (6 atoms, 245 k-points, spin-polarised): 89 s (1 k-point for the optics, 23 empty bands) and 4.7 min (45 empty bands, k·p interpolation between the k-points) on 16 vCPUs (Intel Xeon).", "Together these used 3.2 vCPU-hours."]}}